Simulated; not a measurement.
{"material": "amorphous SiO₂/largely crystalline HfO₂ with an oxide layer of 50% Ag and 50% Y, at 10.9×10¹⁴ cations/cm²", "family": "thinner and thicker dipole layers between amorphous silica and largely crystalline hafnia", "design": {"dopant": "Ag", "codopant": "Y", "share": 50, "cations": 12}, "added_cations_1e14_per_cm2": {"Ag": 5.44, "Y": 5.44}, "method": "Learned potentials made this structure. NEP89 quenched the two films, and PET-MAD relaxed them, and then, with every mass set to 25 u, melted the middle of the stack at 5000 K, held it at 3200 K for 4.5 ps, cooled it to 1400 K in 9 ps and then to 100 K, and relaxed it. r²SCAN at 500 eV (PAW, Γ point, dipole correction) then relaxed it for up to 12 steps, towards 0.12 eV/Å. Atoms tagged 0 stayed where the potentials put them, and those tagged 2 moved as one body. The undoped stacks' and crystalline oxides' values were calculated beforehand in the DFT code, with the same PAW files. A threshold shift is the vacuum step of a blank, which is the same stack with a layer of HfO₂, less this stack's. The blank's layer has as many cations as this one. What HSE06 adds to the blank is taken from a blank with eight. No cell was tested for whether bonds still join the silica to the hafnia.", "check_against_measurements": "At this dose the method failed its check. With La, Al and Y, mean shifts from the blank were 0.37 V off, where predicting no shift gives 0.29, though the three came out in the measured order. From the stack with no layer, which wasn't the check's zero, they were 0.20 V off. The measured values were interpolated or scaled from other doses, and the other elements and quantities are unchecked at this one. No measured shift was compared for Ag. Measured with Y alone, in other stacks: −0.14 V for 0.1 nm of its oxide, and −0.22 V for 0.7 nm (Zheng et al., IEEE Transactions on Electron Devices, 2022).", "limits": "There is no silicon channel, gate metal or fixed charge, and the layer was put at the interface by hand. The potentials have no explicit long-range electrostatics. PET-MAD's energies favour large dipoles more than r²SCAN's do, so it probably exaggerates differences between layers. The slab's free faces can set its gap. The melt's height is fixed by an assumed volume for each oxide, which the added thickness mostly repeats.", "note": "This is one small glass. Its step scatters from glass to glass by 0.6 to 1.2 V, depending on the layer, so only the mean of many is a prediction. A state's shares are as the DFT code divides it among the atoms, and another division would give other shares.", "zero_of_the_shifts": "The blank only adds HfO₂ to HfO₂, which should shift nothing, yet its vacuum step lies 0.41 ± 0.05 V from that of the stack with no layer, for an unknown cause. So the zero of these shifts is unsure by about that much, and those from the blank were mostly more negative than the measured ones.", "threshold_shift_of_all_cells_V": {"mean": -1.019, "standard_error": 0.088, "cells": 117, "mean_from_the_stack_with_no_layer": -0.579}, "r2SCAN": {"vacuum_step_hafnia_less_silica_eV": -0.929, "slab_gap_eV": 2.774, "highest_filled_state_shares": {"O": 0.43, "Si": 0.01, "Hf": 0.01, "Y": 0.01, "Ag": 0.53}, "lowest_empty_state_shares": {"O": 0.48, "Si": 0.05, "Hf": 0.03, "Y": 0.06, "Ag": 0.38}, "threshold_shift_V": -1.002, "largest_force_left_eV_per_angstrom": 0.085, "dopants": {"Ag": {"effective_coordination_number": 3.45, "oxygen_bond_angstrom": 2.331, "share_of_its_oxygens_on_Si": 0.72, "share_of_its_oxygens_on_Hf": 0.39}, "Y": {"effective_coordination_number": 5.31, "oxygen_bond_angstrom": 2.275, "share_of_its_oxygens_on_Si": 0.64, "share_of_its_oxygens_on_Hf": 0.5}}, "Si_O_Si_bridges": 38, "oxygens_on_one_Si": 20, "O_O_bonds": 0}, "structure_from_the_learned_potentials": {"cell_angstrom": [10.5, 10.5, 30.0], "elements": "O O O Si O Si O Si O O O Si Si O Si O Si O O Si O O O Si Si O O O Si Si O Si O Si O Si O Si O Si O O Si O Si O O O O Si O O O O O O O O O O Si O Si O Si O O O O O Si O O O O O Hf O Hf Hf Hf Hf O O O O Hf O O Hf O O Hf O O Hf O O Hf O O O Hf O O O O Hf O Hf Hf O O O Hf O Hf O Hf O Hf O O Hf O O O O O O O O O O Hf Hf O Hf O Hf O O Hf O O O O O Y O Ag Ag O Ag Y Y Ag O O O Ag O Ag O O Y Y Y", "tags": "000101100101110000010110110111000110101010011011010010101100001101010001111121112211212122222212221121112121221222111212111222212112112122122112111111111111111111111111", "positions_angstrom": [[5.747, 2.725, 7.617], [1.735, 3.892, 5.648], [0.318, 4.396, 7.794], [6.052, 3.367, 9.088], [6.294, 5.914, 7.477], [8.527, 9.72, 16.073], [1.603, 3.815, 10.038], [0.259, 4.372, 6.167], [9.318, 0.576, 5.386], [8.114, 4.185, 11.861], [5.131, 6.697, 5.381], [9.632, 9.857, 10.916], [0.661, 4.944, 9.309], [7.022, 5.697, 18.601], [8.843, 1.992, 6.046], [10.344, 5.91, 5.764], [7.461, 5.685, 8.579], [9.013, 8.357, 6.026], [1.593, 8.544, 7.75], [6.364, 9.255, 11.092], [6.5, 4.325, 5.426], [5.977, 8.033, 12.09], [10.154, 10.222, 12.402], [5.953, 2.95, 6.028], [1.425, 8.063, 9.304], [5.632, 8.804, 9.681], [3.918, 0.04, 8.613], [9.839, 5.174, 10.242], [2.453, 3.289, 11.4], [4.199, 8.954, 8.951], [9.634, 3.344, 5.557], [9.035, 6.769, 6.228], [1.346, 0.962, 8.419], [2.766, 9.498, 16.042], [5.75, 2.385, 12.719], [6.416, 5.857, 5.847], [0.197, 8.765, 10.16], [2.049, 9.017, 6.268], [6.133, 2.112, 10.096], [10.226, 0.905, 8.45], [7.396, 6.256, 10.121], [4.352, 7.884, 7.72], [3.193, 3.701, 6.376], [1.339, 6.437, 9.285], [8.57, 5.621, 11.187], [0.735, 9.336, 5.41], [2.954, 8.389, 9.909], [7.192, 10.181, 16.905], [9.304, 1.963, 7.616], [5.213, 1.688, 11.369], [8.743, 6.346, 7.801], [9.842, 10.011, 7.723], [1.4, 2.568, 12.407], [4.4, 3.028, 5.463], [8.746, 6.738, 12.295], [3.531, 5.275, 6.857], [5.091, 4.508, 9.712], [1.973, 10.41, 14.952], [7.236, 1.981, 5.711], [2.794, 10.474, 6.375], [9.833, 9.723, 6.123], [7.792, 6.409, 5.273], [9.64, 4.83, 15.153], [8.13, 5.265, 14.548], [3.943, 6.858, 6.483], [9.752, 0.758, 10.004], [7.516, 4.09, 8.896], [3.664, 2.187, 11.095], [2.828, 7.73, 5.67], [3.059, 2.506, 7.498], [2.815, 0.906, 7.728], [5.536, 0.094, 11.539], [3.468, 0.03, 19.547], [7.482, 8.381, 19.11], [1.558, 5.108, 20.396], [9.336, 0.525, 15.502], [0.464, 5.598, 24.297], [5.819, 5.385, 13.032], [7.011, 5.088, 16.575], [0.357, 1.654, 20.472], [2.215, 8.263, 23.192], [7.463, 5.599, 24.297], [9.23, 8.128, 21.032], [7.192, 2.919, 18.861], [7.465, 6.852, 22.713], [5.688, 8.092, 21.05], [9.213, 8.262, 23.195], [5.701, 2.893, 21.065], [7.462, 4.128, 22.909], [5.71, 3.012, 23.199], [0.463, 9.378, 22.909], [9.212, 4.451, 24.724], [7.465, 0.347, 24.303], [7.461, 1.601, 22.721], [10.068, 3.353, 14.7], [0.464, 0.346, 24.303], [5.718, 9.7, 24.724], [2.213, 4.449, 24.726], [2.236, 4.112, 18.879], [0.664, 10.202, 20.012], [7.466, 9.38, 22.906], [3.936, 2.897, 19.063], [7.41, 6.801, 20.428], [4.226, 10.033, 16.549], [5.708, 1.644, 24.675], [9.504, 8.898, 17.16], [2.212, 6.892, 24.664], [0.265, 6.537, 20.685], [5.713, 6.894, 24.667], [3.962, 5.599, 24.295], [5.627, 4.238, 19.274], [3.96, 4.126, 22.907], [9.211, 9.698, 24.727], [9.215, 1.642, 24.675], [2.184, 9.104, 19.292], [1.987, 5.457, 17.374], [6.878, 3.811, 13.47], [2.211, 1.639, 24.678], [9.322, 9.183, 19.208], [5.711, 4.453, 24.721], [4.094, 1.588, 20.568], [3.889, 5.454, 19.216], [4.005, 7.966, 18.772], [2.211, 3.009, 23.202], [0.463, 6.851, 22.712], [3.964, 6.852, 22.712], [2.216, 9.697, 24.722], [0.762, 2.704, 18.825], [9.216, 6.892, 24.669], [0.435, 7.659, 18.994], [6.046, 6.634, 15.849], [0.463, 1.599, 22.72], [2.295, 7.883, 21.002], [5.799, 5.57, 20.838], [9.211, 3.011, 23.201], [4.167, 6.872, 20.624], [3.96, 1.6, 22.72], [5.716, 8.263, 23.193], [5.202, 4.488, 17.246], [3.966, 0.346, 24.302], [3.968, 9.379, 22.908], [8.865, 0.581, 19.641], [7.454, 1.767, 20.472], [0.463, 4.126, 22.91], [9.071, 5.605, 20.463], [2.776, 7.834, 15.737], [2.204, 2.395, 21.055], [8.008, 9.468, 10.905], [0.408, 1.17, 14.084], [3.107, 4.707, 11.962], [5.541, 1.395, 15.933], [10.209, 8.132, 13.498], [8.258, 8.683, 14.856], [9.395, 4.069, 18.767], [5.625, 9.613, 18.426], [0.698, 7.222, 16.739], [9.806, 2.733, 11.481], [6.724, 3.307, 15.418], [1.744, 9.309, 17.359], [0.215, 6.052, 14.825], [1.701, 5.393, 13.433], [5.919, 0.527, 20.067], [8.327, 2.063, 16.944], [9.242, 2.708, 21.11], [9.222, 5.129, 16.732], [7.083, 7.206, 13.853], [4.049, 6.404, 17.052], [4.841, 5.955, 11.228]]}, "structure_after_r2SCAN": {"cell_angstrom": [10.5, 10.5, 30.0], "elements": "O O O Si O Si O Si O O O Si Si O Si O Si O O Si O O O Si Si O O O Si Si O Si O Si O Si O Si O Si O O Si O Si O O O O Si O O O O O O O O O O Si O Si O Si O O O O O Si O O O O O Hf O Hf Hf Hf Hf O O O O Hf O O Hf O O Hf O O Hf O O Hf O O O Hf O O O O Hf O Hf Hf O O O Hf O Hf O Hf O Hf O O Hf O O O O O O O O O O Hf Hf O Hf O Hf O O Hf O O O O O Y O Ag Ag O Ag Y Y Ag O O O Ag O Ag O O Y Y Y", "tags": "000101100101110000010110110111000110101010011011010010101100001101010001111121112211212122222212221121112121221222111212111222212112112122122112111111111111111111111111", "positions_angstrom": [[5.747, 2.725, 7.617], [1.735, 3.892, 5.648], [0.318, 4.396, 7.794], [6.07, 3.359, 9.081], [6.294, 5.914, 7.477], [8.695, 9.776, 15.796], [1.685, 3.825, 9.951], [0.259, 4.372, 6.167], [9.318, 0.576, 5.386], [8.169, 4.189, 11.758], [5.131, 6.697, 5.381], [9.674, 9.856, 10.882], [0.721, 4.953, 9.275], [7.195, 5.74, 18.328], [8.843, 1.992, 6.046], [10.344, 5.91, 5.764], [7.461, 5.685, 8.579], [9.013, 8.357, 6.026], [1.593, 8.544, 7.75], [6.412, 9.261, 11.024], [6.5, 4.325, 5.426], [6.012, 8.024, 11.988], [10.258, 10.221, 12.333], [5.953, 2.95, 6.028], [1.466, 8.063, 9.301], [5.689, 8.841, 9.603], [3.918, 0.04, 8.613], [9.893, 5.176, 10.181], [2.557, 3.277, 11.279], [4.224, 8.965, 8.938], [9.634, 3.344, 5.557], [9.035, 6.769, 6.228], [1.346, 0.962, 8.419], [2.981, 9.47, 15.71], [5.77, 2.388, 12.663], [6.416, 5.857, 5.847], [0.227, 8.757, 10.127], [2.049, 9.017, 6.268], [6.217, 2.093, 10.063], [10.226, 0.905, 8.45], [7.409, 6.26, 10.106], [4.352, 7.884, 7.72], [3.193, 3.701, 6.376], [1.405, 6.438, 9.264], [8.631, 5.628, 11.115], [0.735, 9.336, 5.41], [2.99, 8.397, 9.903], [7.38, 10.235, 16.647], [9.304, 1.963, 7.616], [5.269, 1.672, 11.313], [8.743, 6.346, 7.801], [9.842, 10.011, 7.723], [1.504, 2.547, 12.266], [4.4, 3.028, 5.463], [8.858, 6.77, 12.176], [3.531, 5.275, 6.857], [5.107, 4.496, 9.686], [2.218, 10.418, 14.64], [7.236, 1.981, 5.711], [2.794, 10.474, 6.375], [9.833, 9.723, 6.123], [7.792, 6.409, 5.273], [9.791, 4.9, 14.915], [8.256, 5.284, 14.359], [3.943, 6.858, 6.483], [9.758, 0.766, 9.993], [7.516, 4.09, 8.896], [3.738, 2.163, 10.962], [2.828, 7.73, 5.67], [3.059, 2.506, 7.498], [2.815, 0.906, 7.728], [5.581, 0.083, 11.498], [3.679, 0.029, 19.208], [7.678, 8.405, 18.781], [1.706, 5.123, 20.031], [9.53, 0.586, 15.288], [0.646, 5.641, 23.934], [5.887, 5.408, 12.953], [7.206, 5.147, 16.359], [0.54, 1.69, 20.112], [2.396, 8.306, 22.829], [7.644, 5.642, 23.934], [9.422, 8.179, 20.685], [7.385, 2.996, 18.538], [7.646, 6.894, 22.35], [5.854, 8.148, 20.677], [9.395, 8.305, 22.832], [5.872, 2.932, 20.71], [7.643, 4.17, 22.546], [5.892, 3.054, 22.836], [0.644, 9.42, 22.546], [9.393, 4.494, 24.361], [7.646, 0.389, 23.94], [7.643, 1.643, 22.358], [10.243, 3.43, 14.49], [0.645, 0.388, 23.94], [5.899, 9.742, 24.361], [2.395, 4.492, 24.363], [2.419, 4.115, 18.535], [0.861, 10.25, 19.638], [7.647, 9.423, 22.543], [4.126, 2.901, 18.698], [7.594, 6.84, 20.107], [4.448, 9.976, 16.22], [5.89, 1.686, 24.312], [9.678, 8.91, 16.83], [2.393, 6.934, 24.301], [0.453, 6.572, 20.336], [5.894, 6.937, 24.304], [4.143, 5.642, 23.932], [5.787, 4.264, 18.979], [4.141, 4.168, 22.544], [9.393, 9.74, 24.364], [9.396, 1.684, 24.312], [2.368, 9.132, 18.945], [2.165, 5.455, 17.032], [6.937, 3.822, 13.346], [2.392, 1.682, 24.314], [9.506, 9.223, 18.873], [5.892, 4.496, 24.358], [4.279, 1.607, 20.208], [4.05, 5.46, 18.9], [4.166, 7.969, 18.43], [2.392, 3.051, 22.839], [0.644, 6.893, 22.348], [4.145, 6.894, 22.348], [2.397, 9.74, 24.359], [0.96, 2.698, 18.443], [9.397, 6.935, 24.306], [0.62, 7.699, 18.651], [6.248, 6.719, 15.665], [0.644, 1.642, 22.357], [2.468, 7.915, 20.65], [5.967, 5.615, 20.528], [9.393, 3.054, 22.838], [4.341, 6.907, 20.276], [4.142, 1.643, 22.356], [5.897, 8.306, 22.83], [5.387, 4.536, 16.941], [4.147, 0.389, 23.939], [4.149, 9.422, 22.545], [9.051, 0.616, 19.31], [7.646, 1.811, 20.124], [0.645, 4.168, 22.546], [9.253, 5.651, 20.145], [2.946, 7.818, 15.387], [2.39, 2.446, 20.686], [8.055, 9.462, 10.871], [0.621, 1.189, 13.928], [3.223, 4.674, 11.856], [5.717, 1.376, 15.696], [10.446, 8.127, 13.287], [8.396, 8.801, 14.542], [9.63, 4.118, 18.441], [5.812, 9.601, 18.141], [0.863, 7.242, 16.437], [9.912, 2.8, 11.476], [6.939, 3.302, 15.261], [1.943, 9.313, 17.013], [0.33, 6.134, 14.512], [1.814, 5.47, 13.19], [6.112, 0.579, 19.721], [8.573, 2.115, 16.694], [9.431, 2.758, 20.748], [9.456, 5.297, 16.49], [7.215, 7.266, 13.702], [4.219, 6.423, 16.736], [4.906, 5.992, 11.177]]}, "run_times": ["melt and quench of 2 cells with the learned potential PET-MAD, 64 runs (168 atoms): 2,908 to 5,626 s each on 4 vCPUs (AMD EPYC, Intel Xeon).", "r²SCAN relaxation, 120 runs (168 atoms): 112 to 866 s each on 16 vCPUs (AMD EPYC, Intel Xeon).", "HSE06 single point, 4 runs (168 atoms): 666 to 1,757 s each on 16 vCPUs (AMD EPYC, Intel Xeon)."]}